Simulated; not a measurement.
{"formula": "MgHg2Se3", "space_group": "Imm2", "property": "large polarons", "method": {"name": "r²SCAN+rVV10, by Fröhlich's model and Feynman's solution of it, from the band masses, the Born charges and the vibrations at Γ, with the response to a field in r²SCAN", "program": "dft", "known_error": "In our tests on six simple semiconductors and halides, the electrons' coupling lay within 20% of the value that follows from measurements in five (listed by Devreese, arXiv:cond-mat/0004497) and was half of it in CuCl (whose measured phonon we took from memory), and holes, edges of d or f bands and compounds of Pb, Bi or Po weren't tested."}, "notes": ["Spin–orbit coupling is left out. Where the edge is made of the p, d or f levels of Hg or Se, it can change a mass severalfold, and the other values change with the mass.", "Masses are in electron masses, at the polar phonons' energy from each band edge, and α is the Fröhlich coupling. The model leaves out short-range forces, which can trap a carrier whatever its α."], "caution": "Some of these results are doubtful; see the notes after them.", "values": {"electron_frohlich_coupling": null, "electron_polaron_binding_meV": null, "electron_polaron_mass_m_e": null, "hole_frohlich_coupling": null, "hole_polaron_binding_meV": null, "hole_polaron_mass_m_e": null, "mean_longitudinal_polar_phonon_meV": null}, "structure": {"cell": {"a": 4.312, "b": 12.858, "c": 6.047}, "sites": [["Mg", "2a", 0, 0, 0], ["Hg", "4d", 0, 0.3346, 0.0052], ["Se", "2b", 0, 0.5, 0.271], ["Se", "4d", 0, 0.162, 0.2475]], "relaxed_in": "r²SCAN+rVV10", "starting_structure": "a calculated one from the Alexandria database"}, "ground_state": {"method": "r²SCAN+rVV10", "program": "dft", "energy_above_hull_meV_per_atom": 36, "magnetic_order": "none"}, "notes_on_the_results": {"notes": ["A polar vibration is so soft that the coupling depends on small errors in the forces. The lowest polar one lies at 37 cm⁻¹, and its kinetic energy is 81% Hg and 16% Se.", "ε∞ is 8.21 and ε₀ is 15.9, and 1/ε∞ − 1/ε₀, as a mean over directions, is 0.0587. The longitudinal polar modes that screen most lie between 6 and 37 meV. One mean stands for them only roughly. Of all this, only ε∞ counts as a value.", "Electrons, at Γ: the conductivity mass is 0.062, and α uses ⟨√m⟩² = 0.062. Summed over the polar modes, α is 0.44, and with a mean phonon of 17 meV the length √(ħ/2mω) is 60.1 Å. The polaron is bound by 7.5 meV, and its mass is 0.067. None of these numbers for the electrons counts as a value, since they rest on that soft vibration.", "Holes, at Γ: the conductivity mass is 0.26, and α uses ⟨√m⟩² = 0.40. Summed over the polar modes, α is 1.10, and with a mean phonon of 17 meV the length √(ħ/2mω) is 23.5 Å. The polaron is bound by 19.2 meV, and its mass is 0.42. With the band's anisotropy, the coupling is taken to add to the polaron's mass as α = 2.49 would in a round band. By direction and band, the masses run from about 0.058 to 2.6 or more, so one mass stands for them only roughly. None of these numbers for the holes counts as a value, since they rest on that soft vibration.", "With so narrow a calculated gap, ε∞ and a light band's mass can be far off, and the polarons' values with them.", "The remaining notes are on the crystal's structure and ground state.", "In r²SCAN+rVV10, a gap as narrow as this crystal's is often half the real one, or less."]}, "run_times": {"this_property": ["r²SCAN+rVV10 finite-difference Γ-point phonons with their ground state (6 atoms, 240 k-points): 4.7 min on 16 vCPUs (Intel Xeon).", "r²SCAN DFPT permittivity and Born charges with their ground state (6 atoms, 240 k-points, 2,592-point k-mesh for the field's response in a reduced basis): 39 min on 16 vCPUs (Intel Xeon).", "r²SCAN+rVV10 single point with band energies (6 atoms, 135 k-points, bands at 56 k-points): 24 s on 4 vCPUs (AMD EPYC).", "Together these used 12 vCPU-hours."]}}